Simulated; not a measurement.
{"formula": "La4RhPS2", "space_group": "P2/m", "property": "relaxed structure and formation energy", "method": {"name": "r²SCAN+rVV10", "program": "dft"}, "notes": ["A learned potential took the relaxation's first steps, and DFT finished it. No distortion of lower symmetry was looked for, except any that an order of spins or orbitals brings, so the crystal may be unstable against one.", "The hull is built from a list of measured and predicted phases of these elements, in the same method. Most of those were relaxed by a learned potential and then loosely by DFT, which in a few left the potential's cell as it was.", "In our tests the cohesive energies of 22 transition metals missed by 0.4 eV per atom on average, and a compound carries its elements' errors in proportion.", "The states at the Fermi level are averaged over about 0.1 eV.", "A label such as La1 counts that element's sites, in the structure's order.", "Our list of phases has no other structure of this formula, so none was compared."], "values": {"formation_energy_eV_per_atom": -1.818, "energy_above_hull_meV_per_atom": 98, "cohesive_energy_eV_per_atom": 5.87, "band_gap_eV": 0.0, "states_at_fermi_level_per_eV_per_atom": 0.76, "unenhanced_sommerfeld_coefficient_mJ_per_K2_per_mol_of_atoms": 1.8, "density_g_per_cm3": 5.94, "volume_Å3_per_atom": 26.34, "magnetic_order": "none", "dimensions_of_bonding": 3, "is_polar": false, "nearest_neighbours_Å": {"La–Rh": 2.87, "La–P": 2.94, "La–S": 2.98}, "neighbours": {"La1": "1 Rh at 2.87 Å, 2 P at 2.96 Å and 3 S (2 at 3.01 and 1 at 3.05 Å)", "La2": "1 P at 2.94 Å, 2 Rh at 2.96 Å and 3 S (1 at 2.98 and 2 at 3.01 Å) [LaPS₃, with angles of 87, 89, 90 and 179°]", "Rh": "6 La (2 at 2.87 and 4 at 2.96 Å) [octahedron]", "P": "6 La (2 at 2.94 and 4 at 2.96 Å)", "S1": "6 La (2 at 2.98 and 4 at 3.01 Å)", "S2": "6 La (4 at 3.01 and 2 at 3.05 Å)"}, "lowest_mixture_of_other_formulas": [{"formula": "La3PS2", "space_group": "Immm", "share_of_atoms": 0.75, "formation_energy_eV_per_atom": -2.296, "structure_is_from": "Alexandria"}, {"formula": "LaRh", "space_group": "P6_3/mmc", "share_of_atoms": 0.25, "formation_energy_eV_per_atom": -0.777, "structure_is_from": "Alexandria"}], "energy_above_that_mixture_meV_per_atom": 98}, "structure": {"cell": {"a": 7.298, "b": 4.161, "c": 7.309, "beta": 108.29}, "sites": [["La", "2m", 0.2386, 0, 0.7546], ["La", "2n", 0.2439, 0.5, 0.2473], ["Rh", "1a", 0, 0, 0], ["P", "1f", 0, 0.5, 0.5], ["S", "1e", 0.5, 0.5, 0], ["S", "1g", 0.5, 0, 0.5]], "relaxed_in": "r²SCAN+rVV10", "before_relaxation": {"source": "a calculated one from the Alexandria database", "space_group": "P2/m", "cell": {"a": 7.324, "b": 4.17, "c": 7.335, "beta": 108.42}, "sites": [["La", "2m", 0.2405, 0, 0.7522], ["La", "2n", 0.244, 0.5, 0.2477], ["Rh", "1a", 0, 0, 0], ["P", "1f", 0, 0.5, 0.5], ["S", "1e", 0.5, 0.5, 0], ["S", "1g", 0.5, 0, 0.5]]}}, "notes_on_the_results": {"notes": ["Through its 2 P and 3 S, La1 shares edges with 8 La, and corners with 9 La (La–P/S–La 88 to 180°). Through its 1 P and 3 S, La2 shares edges with 5 La, and corners with 10 La (La–P/S–La 87 to 180°). That count leaves out Rh.", "The formation energy is relative to double hcp La, fcc Rh, black P (measured enthalpies usually start from red P or else from white P, which lies higher) and orthorhombic S₈.", "No lower state came from starting with parallel or opposed spins."], "on_the_method": {"known_error": "On compounds with a large volume per atom in our tests, it missed measured formation enthalpies by 0.06 eV per atom and volumes by 1.7% on average. Its competing phases and elements may have used any of our builds. Put on one zero, their energies agreed within 0.13 meV per atom in nine of ten, but about one magnetic run in fifty ended in another state."}}, "run_times": {"relaxation_and_ground_state": ["The learned potential PET-MAD, first guess at the structure, which DFT may not use (8 atoms): 17 s on 4 vCPUs (AMD EPYC).", "r²SCAN+rVV10 single point, 2 runs (8 atoms): 14 s (144 k-points, light settings) and 28 s (48 k-points, spin-polarised) on 4 vCPUs (Intel Xeon).", "r²SCAN+rVV10 single point, 9 runs: from 8 s (8 atoms, 144 k-points, spin-polarised, light settings) to 37 s (16 atoms, 72 k-points, spin-polarised, light settings) on 16 vCPUs (Intel Xeon), summing to 2.8 min.", "r²SCAN+rVV10 relaxation (8 atoms, 200 k-points, 6 steps): 18 s on 16 vCPUs (Intel Xeon).", "r²SCAN+rVV10 single point with band energies (8 atoms, 240 k-points, bands at 299 k-points): 17 s on 16 vCPUs (Intel Xeon).", "Together these used 58 vCPU-minutes."]}}